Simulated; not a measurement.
{"formula": "Sr2AuP2", "space_group": "C2/m", "property": "Bader charges", "method": {"name": "r²SCAN+rVV10, with Bader's analysis of the density", "program": "our DFT code", "known_error": "In our tests on over 100 crystals, our DFT code's and VASP's mean charges of an element differed by 0.01 e in the median, and by about 0.3 e at most, in perchlorates, where our DFT code's match a calculation with all the electrons."}, "notes": ["Sites are numbered by element in the order of the structure's list, and are given only where an element's atoms differ by 0.05 e or more.", "A Bader charge is not an oxidation state: in a salt it's usually smaller, and in an alloy it also counts how the atoms share the space.", "Our own script averages the atoms' charges, and gives any maximum of the density on a bond between two like atoms of a non-metal or metalloid to those atoms.", "Electrons between the atoms, as in an electride, count as an atom's unless the density has a maximum there.", "The values leave out spin–orbit coupling."], "structure": {"cell": {"a": 11.299, "b": 4.291, "c": 10.704, "beta": 110.65}, "sites": [["Sr", "4i", 0.0881, 0, 0.4065], ["Sr", "4i", 0.2977, 0, 0.8504], ["Au", "4i", 0.4297, 0, 0.1787], ["P", "4i", 0.0467, 0, 0.923], ["P", "4i", 0.3387, 0, 0.3596]], "relaxed_in": "r²SCAN+rVV10", "starting_structure": "a calculated one from the Alexandria database"}, "values": {"mean_charges_e": {"Sr": 1.42, "Au": -0.65, "P": -1.1}, "charges_of_unlike_sites_e": {"P1": -0.66, "P2": -1.54}, "mean_basin_volumes_Å3": {"Sr": 19.0, "Au": 26.2, "P": 28.6}}, "ground_state": {"method": "r²SCAN+rVV10", "program": "our DFT code", "energy_above_hull_meV_per_atom": 71, "magnetic_order": "none"}, "run_times": {"this_property": ["Our DFT code, r²SCAN+rVV10 single point with Bader charges (10 atoms, 400 k-points): 18 s on 16 vCPUs (AMD EPYC)."]}}